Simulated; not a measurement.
{"formula": "PtCu15Au4", "space_group": "P4/mmm", "property": "relaxed structure and formation energy", "method": {"name": "r²SCAN", "program": "dft", "known_error": "On alloys and other crystals with few anions or none in our tests, it missed measured formation enthalpies by 0.05 eV per atom and volumes by 1.5% on average. Its competing phases and elements may have used any of our builds. Put on one zero, their energies agreed within 0.13 meV per atom in nine of ten, but about one magnetic run in fifty ended in another state."}, "notes": ["A learned potential took the relaxation's first steps, and DFT finished it. No distortion of lower symmetry was looked for, except any that an order of spins or orbitals brings, so the crystal may be unstable against one.", "The values with spin–orbit coupling rest on a further run, with no atom moved. All the others leave it out.", "The hull is built from a list of measured and predicted phases of these elements, in the same method. Most of those were relaxed by a learned potential and then loosely by DFT, which in a few left the potential's cell as it was.", "In our tests the cohesive energies of 22 transition metals missed by 0.4 eV per atom on average, and a compound carries its elements' errors in proportion.", "The states at the Fermi level are averaged over about 0.1 eV.", "A label such as Cu1 counts that element's sites, in the structure's order.", "The formation energy is relative to fcc Pt, fcc Cu and fcc Au.", "Our list of phases has no other structure of this formula, so none was compared."], "structure": {"cell": {"a": 3.729, "c": 18.551}, "sites": [["Pt", "1a", 0, 0, 0], ["Cu", "1c", 0.5, 0.5, 0], ["Cu", "2e", 0, 0.5, 0.5], ["Cu", "2h", 0.5, 0.5, 0.1977], ["Cu", "2h", 0.5, 0.5, 0.3992], ["Cu", "4i", 0, 0.5, 0.0971], ["Cu", "4i", 0, 0.5, 0.2985], ["Au", "2g", 0, 0, 0.1979], ["Au", "2g", 0, 0, 0.3993]], "relaxed_in": "r²SCAN", "before_relaxation": {"source": "a calculated one from the Alexandria database", "space_group": "P4/mmm", "cell": {"a": 3.787, "c": 18.704}, "sites": [["Pt", "1a", 0, 0, 0], ["Cu", "1c", 0.5, 0.5, 0], ["Cu", "2e", 0, 0.5, 0.5], ["Cu", "2h", 0.5, 0.5, 0.1976], ["Cu", "2h", 0.5, 0.5, 0.3989], ["Cu", "4i", 0, 0.5, 0.0968], ["Cu", "4i", 0, 0.5, 0.2983], ["Au", "2g", 0, 0, 0.1977], ["Au", "2g", 0, 0, 0.3993]]}}, "values": {"formation_energy_eV_per_atom": -0.069, "energy_above_hull_meV_per_atom": 1, "cohesive_energy_eV_per_atom": 3.96, "band_gap_eV": 0.0, "states_at_fermi_level_per_eV_per_atom": 0.22, "unenhanced_sommerfeld_coefficient_mJ_per_K2_per_mol_of_atoms": 0.52, "density_g_per_cm3": 12.46, "volume_Å3_per_atom": 12.9, "magnetic_order": "none", "formation_energy_with_spin_orbit_eV_per_atom": -0.078, "band_gap_with_spin_orbit_eV": 0.0, "states_at_fermi_level_with_spin_orbit_per_eV_per_atom": 0.22, "dimensions_of_bonding": 3, "is_polar": false, "nearest_neighbours_Å": {"Cu–Cu": 2.59, "Pt–Cu": 2.59, "Cu–Au": 2.64}, "neighbours": {"Pt": "12 Cu (8 at 2.59 and 4 at 2.64 Å) [cuboctahedron]", "Cu1": "8 Cu at 2.59 Å and 4 Pt at 2.64 Å [cuboctahedron]", "Cu2, Cu3, Cu4 and Cu6": "8 Cu at 2.64 Å and 4 Au at 2.64 Å [cuboctahedron]", "Cu5": "2 Pt at 2.59 Å, 8 Cu (2 at 2.59 and 6 at 2.64 Å) and 2 Au at 2.64 Å [cuboctahedron]", "Au1 and Au2": "12 Cu at 2.64 Å [cuboctahedron]"}, "shortest_distances_of_other_pairs_Å": {"Pt–Au": 3.67, "Pt–Pt": 3.73, "Au–Au": 3.73}, "lowest_mixture_of_other_formulas": [{"formula": "PtCu12Au3", "space_group": "P4/mmm", "share_of_atoms": 0.8, "formation_energy_eV_per_atom": -0.078, "structure_is_from": "Alexandria"}, {"formula": "Cu3Au", "space_group": "Pm-3m", "share_of_atoms": 0.2, "formation_energy_eV_per_atom": -0.041, "structure_is_from": "the Materials Project"}], "energy_above_that_mixture_meV_per_atom": 1}, "notes_on_the_results": {"notes": ["The relaxed crystal is itself among the listed phases, one from Alexandria.", "No lower state came from starting with parallel spins."]}, "run_times": {"relaxation_and_ground_state": ["The learned potential PET-MAD, first guess at the structure, which DFT may not use (20 atoms): 9 s on 4 vCPUs (AMD EPYC).", "r²SCAN single point, 4 runs (20 atoms): from 22 s (36 k-points, spin-polarised) to 44 s (128 k-points, spin-polarised, light settings) on 4 vCPUs (Intel Xeon), summing to 2.2 min.", "r²SCAN single point (20 atoms, 900 k-points): 37 s on 16 vCPUs (Intel Xeon).", "r²SCAN relaxation, 2 runs (20 atoms, 4 steps): 14 s (144 k-points) and 29 s (900 k-points) on 16 vCPUs.", "r²SCAN single point with band energies (20 atoms, 256 k-points, bands at 100 k-points): 12 s on 16 vCPUs (AMD EPYC).", "r²SCAN single point with density of states (20 atoms, 98 k-points, 784-point k-mesh for the density of states): 23 s on 16 vCPUs (Intel Xeon).", "r²SCAN+SOC single point with density of states (20 atoms, 98 k-points, 784-point k-mesh for the density of states): 69 s on 16 vCPUs (Intel Xeon).", "Together these used 58 vCPU-minutes."]}}